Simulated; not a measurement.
{"formula": "LiMn3S6", "space_group": "C2/m", "property": "band gap", "method": {"name": "HSE06, without phonons or spin–orbit coupling", "program": "dft", "known_error": "In our tests on 44 magnetic insulators of 3d metals, HSE06 missed the measured gap, mostly an edge of absorption, by 0.7 eV on average, and was usually too wide."}, "notes": ["The least direct gap is taken within one spin.", "HSE06's band edges were sought on its k-mesh, at points where the ground state's bands lie at or near their edges, and where its own levels pointed to a narrower gap. So a place that symmetry doesn't fix is usually taken from those bands, and is only rough.", "HSE06 can hold up moments and open a false gap in a compound that is really a metal, as many with one d electron or a mixed valence are.", "Coordinates of k are in the reciprocal axes of the conventional cell.", "The remaining notes are on the crystal's structure and ground state.", "r²SCAN can give a metal moments that are too large, or that the real one lacks, and can choose the wrong order."], "caution": "The crystal's structure or ground state is in some doubt; see the notes after the results.", "structure": {"cell": {"a": 6.006, "b": 10.175, "c": 6.508, "beta": 108.87}, "sites": [["Li", "2a", 0, 0, 0], ["Mn", "2d", 0, 0.5, 0.5], ["Mn", "4h", 0, 0.1648, 0.5], ["S", "4i", 0.2192, 0, 0.7249], ["S", "8j", 0.2433, 0.3326, 0.709]], "relaxed_in": "r²SCAN", "starting_structure": "a calculated one, made by putting other elements into a structure from the Materials Project or the Crystallography Open Database and relaxing it with the learned potential PET-OMat"}, "values": {"band_gap_eV": 0.57, "gap_type": "indirect", "valence_top_at": "near k = (0.61, 0, 0)", "conduction_bottom_at": "near k = (0.26, 0.99, 0.27)", "least_direct_gap_eV": 0.71, "least_direct_gap_at": "near k = (0.67, 0, −0.2)"}, "ground_state": {"method": "r²SCAN", "program": "dft", "energy_above_hull_meV_per_atom": 16, "band_gap_eV": 0.0, "magnetic_order": "ferromagnetic"}, "notes_on_the_results": {"notes": ["At their nearest, the two edges' k-points lie 0.26 Å⁻¹ apart.", "Both edges belong to the majority spin.", "The structure was relaxed as a metal's, since r²SCAN leaves it no gap.", "The remaining notes are on the crystal's structure and ground state.", "The ground state's bands, in r²SCAN, touch or overlap only slightly, and that functional can close a real gap."]}, "run_times": {"this_property": ["HSE06 single point with band energies, 5 runs (10 atoms, 100 k-points, spin-polarised): from 57 s (bands at 11 k-points) to 97 s (bands at 17 k-points) on 16 vCPUs (Intel Xeon), summing to 6.3 min.", "PBEsol+U single point, 6 runs (10 atoms, 18 k-points, spin-polarised): 5 to 10 s each on 4 vCPUs, summing to 42 s.", "PBEsol+U search for the lowest filling of the orbitals (10 atoms, 18 k-points, spin-polarised, light settings): 44 s on 4 vCPUs (Intel Xeon).", "Together these used 1.8 vCPU-hours."]}}